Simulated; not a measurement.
{"title": "Selective deposition: MoCl₅ [molybdenum pentachloride] on a layer of the inhibitor PhPO₃H₂ [phenylphosphonic acid] on bare Mo(110)", "layer": {"each_molecule_binds_by": "PhPO₃H₂ → PC₆H₆O₃* + ½ H₂", "molecules_in_the_full_cell": 3, "molecules_per_nm2": 2.0, "note": "The layer is taken as given here, whether or not it would form and last at a process's temperature."}, "notation": "A star marks what is bound to the surface, and an inhibitor's group is written as its formula in square brackets.", "series": [{"series": "Selective deposition: MoCl₅ [molybdenum pentachloride] on a layer of PhPO₃H₂ [phenylphosphonic acid] on each surface", "what_changes": "the surface"}, {"series": "Selective deposition: each precursor on a layer of PhPO₃H₂ [phenylphosphonic acid] on bare Mo(110)", "what_changes": "the precursor"}, {"series": "Selective deposition: MoCl₅ [molybdenum pentachloride] on a layer of each inhibitor on bare Mo(110)", "what_changes": "the inhibitor"}], "method": {"slab": "The slab was cut from the bulk crystal, with 4 atomic layers. The lowest 2 are held at the bulk's places. Its pattern was then repeated in a wider cell. Learned potentials proposed the layer's packing. For this record DFT relaxed all but the 44 held atoms of the slab's 136 (Mo₈₈P₃C₁₈H₁₈O₉), in a periodic cell of 12.96 by 13.34 Å at 117° (1.54 nm²) that is 27.5 Å high. Those atoms and that height are the full layer's.", "dft": "Plane-wave PAW DFT, with a cutoff of 540 eV (around which the plane waves fade out), a 2×2 mesh of k-points shifted from Γ by 0.5 and 0.5 of a step, Gaussian smearing of 0.2 eV and a dipole correction. Each gas is one molecule in a box, at the same cutoff. Structures were converged on r²SCAN+rVV10's own forces, to 0.05 eV/Å, or at worst 0.1, unless a doubt says otherwise, by our optimiser, in which a learned potential only chooses the next point. Each energy is then a single point with a search for lower electronic states, magnetic ones included. The values in optB88-vdW and rev-vdW-DF2 are such single points on r²SCAN+rVV10's structures, and not those methods' own minima or saddles.", "search": "The structures were proposed by the potential PET-MAD (PET-MAD-S 1.6, learned from r²SCAN without spin), with D3(BJ) added. For binding, the whole precursor was dropped on the layer from up to 32 starts, and the lowest were briefly annealed with the layer. A reaction's own start counts as bound too, unless the potential's way in to it has a hump that would hinder it. A lower start behind such a hump is noted, or listed as a reaction if it binds by over 1.8 eV. Each search's energies count from the lowest, in DFT, of a few forms of the layer alone, among them any lower one that it had itself made. These reactions were searched, unless a note says otherwise: the sort that is fastest on the clean face and up to two others, at the roomiest places that the layer leaves, and the likeliest of a few sorts of attack on the inhibitor. For each, the precursor was lowered into the layer from up to 32 starts, held with its bonds half made, and annealed. The lowest structures were climbed to saddles, or scanned along those bonds. Where the top was low, the precursor was also drawn back out by stages, to look for a higher point on its way in. DFT then converged the best path's top and its products, but didn't follow the path between them. A saddle has a negative curvature in DFT along the reacting bonds, and may have soft unstable motions besides. Where none was reached, the top is a structure that springs held, without the springs' energy, which can lie above or below the true saddle. Where the way in has a top too, the values are for the one whose free energy at 500 K is estimated to be higher, and each rate takes whichever is higher by its own method and temperature. A second learned potential also annealed some of the best structures, and its structure is used where DFT found that clearly lower. A lower pose or path, or another reaction altogether, may exist.", "states": "All of these are r²SCAN+rVV10's, unless a key names another method. An atom's number is its place in the cell, and a bonded neighbour is any atom within about 1.3 times the sum of the covalent radii, which at a saddle can be a mere contact. Energies count from the surface before the step, with any arriving gas far away. Atoms' moments are Hirshfeld's. The dipole is the whole cell's, and is positive where its positive end is on top. The room above a site is the mean distance to the inhibitors' nearest heavy atom from points 1.5, 3 and 4.5 Å above it, each counted up to 6 Å. Positions are those of the precursor and the atoms that hold it, with the vacuum along +z.", "rates": "Rates are by transition-state theory, from each named method's energies on r²SCAN+rVV10's structures, with a value for each temperature. The spread is the range of the methods' logarithms. rev-vdW-DF2 and optB88-vdW are close kin, so their agreement shows little. Gases are ideal, with their translation, rigid rotation, symmetry number and spin. Vibrations from the clean face are r²SCAN+rVV10's harmonic ones for the same sort of state without the inhibitor, so they leave out any entropy that crowding takes. Estimated vibrations come from a rule of ours, which turns a gas's rigid motions into soft vibrations and is fitted to calculated ones, so their prefactors are only typical ones. On 919 calculated states, most of them outside that fit, it misses the free energy's thermal part by 12% on average (about 13-fold in a rate at 280 °C), and by far more with bulky ligands, so it's shifted to match a like calculated state where there is one. Every site is taken to cover 0.2 nm², to match the calculated one, to ignore its neighbours and to trap each molecule that strikes it while it's empty. Desorption follows from that by detailed balance. “At once” marks a constant over kT/h, about 10¹³ s⁻¹, where this theory fails and no spread is given. A reaction's rate is how fast an unreacted site is converted for good, if that were its only reaction. A product can fall back until its by-product leaves, or until a further step uses it up, which is assumed to take a second. Only the time that a site spends unreacted is counted, so a rate can exceed that step's. The rate includes the wait for a molecule, so it can't exceed the collisions, and methods that all reach that limit may still differ on the barrier. Tunnelling, other conformers and a weakly bound molecule's free gliding are left out, so the spread isn't the whole error. These are single steps on an ideal face, and not rates of growth."}, "known_errors": ["This method's transition states missed our check against measurements: r²SCAN+rVV10 put 18 of 19, mostly of small molecules on silicon and metals, lower against the gas than experiments do, and was off by 0.38 eV on average (76% of their mean size, or 3.7 decades in a rate at 250 °C), and rev-vdW-DF2 by 0.30 eV (59%). A second check judged r²SCAN+rVV10's mean errors by pass marks that we fixed beforehand. Its measurements are mostly of small molecules, and its desorptions mostly of weakly bound ones, near 200 K. The 55 free-energy barriers to desorption from metals were 22% off, mostly too high, which passes, but is no better than guessing one value for all (rev-vdW-DF2 was 30% off, mostly too low, and misses). Without Au and Ag r²SCAN+rVV10's error is 32%, which would miss. The 31 on bare oxides and graphite were 18% off, which passes (rev-vdW-DF2 was 29% off, and misses). The 20 prefactors of desorption were 1.5 decades off, mostly too high, which only just passes, but is no better than guessing one value for all. The 16 free-energy barriers to a first reaction on metals were 26% off, mostly too low, which misses (rev-vdW-DF2 was 26% off, mostly too low, and misses). The 14 free-energy barriers to a layer's decomposition on metals were 51% off, mostly too high, which misses, and is no better than guessing one value for all (rev-vdW-DF2 was 50% off, and misses). The worst was four times too high, in a perfect layer that left its fragments no free site, and 3 more layers gave no value. The 10 chances that a precursor reacts at a collision were 4.2 decades off, too high in 8, which misses, and is no better than guessing one value for all (rev-vdW-DF2 was 4.0 decades off, too high in 8, and misses). About half of those references are our estimates from the dose that saturates a face, whereas the calculation is for its best site. The 12 chances that H₂ or CH₄ reacts at a collision with a metal were 1.6 decades off, too high in 12, which passes (rev-vdW-DF2 was 1.0 decades off, too high in 10, and passes). The 43 full layers' densities were 27% off, which misses. On metals the outcome was right for 42 of 43 molecules that react on heating, and 18 of 27 that leave whole, which misses. Another 5 of its slowest cases hadn't ended. No rate was checked for a precursor of Mo, Ru or Hf, on a native oxide, or for any precursor on a layer.", "The layer is one packing in a small periodic cell, on an ideal slab, and a missing molecule repeats in every cell. A real layer has a range of gaps, and boundaries and dirt, and can spread aside to make room. A co-reactant can also change it, as by hydrolysing a silane's remaining ligands. So these numbers don't say whether a real film grows. No barrier in a layer has been checked against a measurement.", "Forty cases on layers were searched again, from another seed and with twice the effort. In r²SCAN+rVV10, 76 bound states moved by 0.06 eV on average (5% of the binding), and three were lower by 0.2 to 0.9 eV. 126 reactions' tops moved by 0.15 eV (13% of their mean distance from the gas's level): 12 were lower by 0.2 to 1.3 eV, and 14 higher by 0.2 to 1.0. So the fastest rate at 250 °C moved over a hundredfold on 17 of 75 faces. Both searches share their potentials and their rules for sites, and can miss the same path.", "Outside the rates, energies are electronic ones, extrapolated to no smearing, with no zero-point, thermal or entropy terms and no spin–orbit coupling. They hold for this slab and coverage, and the slab's size wasn't varied for this case.", "These are calculated steps on ideal slabs, and no forecast of whether or where a film grows, even where the methods agree. A rule that we built on such steps called 22 of 50 published cases of selective deposition rightly (44%), where always saying “no selectivity” gets 25."], "on_the_full_layer": {"the_layer_alone": {"room_above_the_roomiest_site_Å": 2.5, "work_function_eV": 3.42, "dipole_e_Å": 1.2}, "binding": {"doubts": ["Some of these results are doubtful; see the notes after them."], "value": {"quantity": "adsorption energy of the whole precursor, which is negative where it binds", "eV": {"r²SCAN+rVV10": -2.85, "optB88-vdW": -2.57, "rev-vdW-DF2": -2.3}, "agreement": "The slab's 3 methods with dispersion agree on the sign, and span 0.55 eV, or 19% of r²SCAN+rVV10's value."}, "held_by": "the charge that it has traded with the surface, with hydrogen bonding of its Cl to an inhibitor's H", "shortest_distances_Å": {"its Cl to an inhibitor's H": 2.1}, "height_of_its_Mo_above_the_undisturbed_layer's_highest_heavy_atom_Å": 1.3, "bader_charge_of_the_bound_molecule_e": -0.9, "notes_on_the_results": {"doubts": ["The bound precursor is partly or wholly an ion, with no bond to the face or the layer. Such ions repel, so this binding holds only for about one to a cell, and doesn't show that they would fill the sites. No hybrid checked that transfer of charge, which semilocal functionals tend to overstate."]}}, "reactions": [{"sort": "scission of its Mo–Cl bond", "equation": "MoCl₅ → MoCl₄* + Cl*, where the product has changes beyond this equation (1 more Cl parted from the Mo)"}], "not_searched": ["No further reaction was searched, since in the learned potential the precursor reacts freely with the face itself."], "note_on_the_rates": "They have each molecule wait as the bound ion, whose coverage isn't known. For the gas meeting an empty site, which is an upper limit, the fastest has a log10 rate of 4.1 per site per second at 250 °C in r²SCAN+rVV10.", "rates": {"celsius": [250, 400, 550], "gas_pressure_Pa": 10, "log10_collisions_with_a_site_per_second": [4.1, 4.1, 4.0], "the_whole_molecule": {"vibrations": "estimated", "entropy_of_adsorption_J_per_mol_K_at_400_C_and_1_bar": -172, "desorption": {"log10_prefactor_per_second_at_400_C": 16.8, "arrhenius_activation_energy_eV_at_400_C": {"r²SCAN+rVV10": 2.7, "rev-vdW-DF2": 2.16, "optB88-vdW": 2.42}, "log10_rate_constant_per_second": {"r²SCAN+rVV10": [-9.2, -3.4, 0.3], "rev-vdW-DF2": [-4.0, 0.7, 3.6], "optB88-vdW": [-6.5, -1.3, 2.0], "spread": [5.2, 4.1, 3.3]}}, "log10_share_of_sites_taken_if_it_did_not_react": {"r²SCAN+rVV10": [0.0, 0.0, 0.0], "rev-vdW-DF2": [0.0, 0.0, -0.1], "optB88-vdW": [0.0, 0.0, 0.0], "spread": [0.0, 0.0, 0.1]}}, "reactions": [{"equation": "MoCl₅ → MoCl₄* + Cl*, where the product has changes beyond this equation (1 more Cl parted from the Mo)"}]}}, "on_the_layer_with_one_molecule_missing": {"the_layer_alone": {"room_above_the_roomiest_site_Å": 5.3, "work_function_eV": 3.64, "dipole_e_Å": 1.03}, "binding": {"value": {"quantity": "adsorption energy of the whole precursor, which is negative where it binds", "eV": {"r²SCAN+rVV10": -7.26, "optB88-vdW": -6.58, "rev-vdW-DF2": -6.62}, "agreement": "The slab's 3 methods with dispersion agree on the sign, and span 0.68 eV, or 9% of r²SCAN+rVV10's value."}, "held_by": "bonding of its Mo to the face's Mo and bonding of its Cl to the face's Mo", "shortest_distances_Å": {"its Cl to the face's Mo": 2.49, "its Mo to the face's Mo": 2.57}, "height_of_its_Mo_above_the_undisturbed_layer's_highest_heavy_atom_Å": -2.1, "bader_charge_of_the_bound_molecule_e": -1.96, "notes": ["In rev-vdW-DF2 the atoms' moments differ much from r²SCAN+rVV10's in the bound precursor."]}, "reactions": [{"sort": "scission of its Mo–Cl bond", "equation": "MoCl₅ → MoCl₄* + Cl*", "outcome": "No barrier to the change of bonds was calculated, since in the learned potential this path's top lay over 0.4 eV under the gas, and the precursor didn't stay whole at its start.", "values": [{"quantity": "reaction energy with all the products on the surface, from the layer and the gas apart", "eV": {"r²SCAN+rVV10": -7.17, "optB88-vdW": -6.51, "rev-vdW-DF2": -6.55}, "agreement": "The slab's 3 methods with dispersion agree on the sign, and span 0.66 eV, or 9% of r²SCAN+rVV10's value."}], "notes": ["In rev-vdW-DF2 the atoms' moments differ much from r²SCAN+rVV10's in the products on the surface."], "states": [{"state": "the products on the surface", "energy_eV": -7.17, "lengths_Å": {"Mo121–Cl123": 3.86, "Mo121–Mo88": 2.5, "Cl123–Mo88": 3.23}, "height_of_its_Mo_above_the_undisturbed_layer's_highest_heavy_atom_Å": -2.0, "bonded_neighbours_Å": {"Mo88": "11 Mo at 2.50 to 3.17", "Mo121": "Cl126 2.33, Cl125 2.40, Cl124 2.45, Cl122 2.50, Mo88 2.50, Mo85 2.79, Mo79 2.97", "Cl123": "Mo68 2.48, Mo71 2.52, Mo72 2.56"}, "bader_charges_e": {"Mo88": 0.11, "Mo121": 1.01, "Cl123": -0.63}, "moments_muB": {"cell": 0.87, "Mo88": -0.14, "Mo121": 0.87, "Cl123": 0.0}, "work_function_eV": 4.16, "dipole_e_Å": 0.58}], "positions_Å": {"the products on the surface": "Mo68 10.29 -0.49 12.58; Mo71 7.96 1.62 12.59; Mo72 7.63 -1.12 12.72; Mo74 13.77 5.36 12.58; Mo79 10.96 4.90 12.74; Mo85 13.35 2.70 12.66; Mo86 12.85 0.03 12.60; Mo88 10.65 2.23 12.65; Mo121 11.63 2.92 14.85; Cl122 13.16 0.95 14.96; Cl123 8.88 0.24 14.49; Cl124 13.71 4.21 14.85; Cl125 10.43 4.97 15.17; Cl126 10.42 1.98 16.60"}}], "not_searched": ["No further reaction was searched, since in the learned potential the precursor reacts freely with the face itself."], "note_on_the_rates": "The bound precursor hardly leaves at these temperatures, so its metal is taken up however slowly it then reacts.", "rates": {"celsius": [250, 400, 550], "gas_pressure_Pa": 10, "log10_collisions_with_a_site_per_second": [4.1, 4.1, 4.0], "the_whole_molecule": {"vibrations": "estimated", "entropy_of_adsorption_J_per_mol_K_at_400_C_and_1_bar": -195, "desorption": {"log10_prefactor_per_second_at_400_C": 18.1, "arrhenius_activation_energy_eV_at_400_C": {"r²SCAN+rVV10": 7.12, "rev-vdW-DF2": 6.48, "optB88-vdW": 6.44}, "log10_rate_constant_per_second": {"r²SCAN+rVV10": [-50.5, -35.2, -25.5], "rev-vdW-DF2": [-44.4, -30.5, -21.6], "optB88-vdW": [-44.0, -30.2, -21.4], "spread": [6.5, 5.0, 4.1]}}, "log10_share_of_sites_taken_if_it_did_not_react": {"r²SCAN+rVV10": [0.0, 0.0, 0.0], "rev-vdW-DF2": [0.0, 0.0, 0.0], "optB88-vdW": [0.0, 0.0, 0.0], "spread": [0.0, 0.0, 0.0]}}, "reactions": [{"equation": "MoCl₅ → MoCl₄* + Cl*", "note": "No barrier was found on the path to its product. By r²SCAN+rVV10 at 250 °C its product mostly falls back, so its rate rests on the assumed further step, and would be higher if that is quicker, as when its parts move apart on the metal or one of them desorbs.", "vibrations": "from the clean face and estimated", "log10_rate_of_first_reaching_its_product_per_site_per_second": {"r²SCAN+rVV10": [4.1, 4.1, 4.0], "rev-vdW-DF2": [4.1, 4.1, 4.0], "optB88-vdW": [4.1, 4.1, 4.0], "spread": [0.0, 0.0, 0.0]}, "log10_rate_per_site_per_second": {"r²SCAN+rVV10": [-0.8, -0.6, -0.5], "rev-vdW-DF2": [-0.7, -0.5, -0.4], "optB88-vdW": [-0.7, -0.5, -0.4], "spread": [0.1, 0.1, 0.1]}}]}}, "run_times": ["annealing of the layer with the learned potential PET-MAD and D3(BJ), 2 runs (120 to 136 atoms): 315 to 406 s each on 16 vCPUs (AMD EPYC, Intel Xeon).", "search for the precursor's poses on the layer with the learned potential PET-MAD and D3(BJ), 2 runs (126 to 142 atoms): 727 to 762 s each on 16 vCPUs (AMD EPYC).", "search for the precursor's reaction in the layer with the learned potential PET-MAD and D3(BJ), 2 runs (126 to 142 atoms): 1,987 to 4,629 s each on 16 vCPUs (AMD EPYC).", "r²SCAN+rVV10 relaxation of a molecule in the DFT code, with the learned potential PET-MAD choosing the steps (6 atoms): 104 s on 8 vCPUs (AMD EPYC).", "r²SCAN+rVV10 single point of a molecule in the DFT code, with a search for lower electronic states (6 atoms): 59 s on 8 vCPUs (AMD EPYC).", "r²SCAN+rVV10 relaxation, with the learned potential PET-MAD choosing the steps, 5 runs (126 to 142 atoms): 602 to 5,995 s each on 32 vCPUs (Intel Xeon).", "anneals by molecular dynamics, and relaxations with a learned potential, and not DFT, 3 runs (126 to 142 atoms): 111 to 160 s each on one shared H100.", "r²SCAN+rVV10 single point, with a search for lower electronic states, 5 runs (126 to 142 atoms): 362 to 1,465 s each on 32 vCPUs (AMD EPYC, Intel Xeon).", "r²SCAN+rVV10 relaxation, with the learned potential PET-MAD choosing the steps, 2 runs (120 to 136 atoms): 125 to 233 s each on 16 vCPUs (Intel Xeon).", "r²SCAN+rVV10 single point, with a search for lower electronic states, 2 runs (120 to 136 atoms): 1,241 to 1,603 s each on 16 vCPUs (AMD EPYC, Intel Xeon).", "r²SCAN+rVV10 search for a saddle in the DFT code, with the learned potential PET-MAD choosing the steps, 2 runs (142 atoms): 4,025 to 4,409 s each on 32 vCPUs (AMD EPYC, Intel Xeon).", "rev-vdW-DF2 single point, with a search for lower electronic states, 2 runs (120 to 136 atoms): 801 to 1,134 s each on 16 vCPUs (AMD EPYC, Intel Xeon).", "optB88-vdW single point, with a search for lower electronic states, 2 runs (120 to 136 atoms): 600 to 613 s each on 16 vCPUs (AMD EPYC).", "rev-vdW-DF2 single point of a molecule in the DFT code, with a search for lower electronic states (6 atoms): 35 s on 8 vCPUs (AMD EPYC).", "optB88-vdW single point of a molecule in the DFT code, with a search for lower electronic states (6 atoms): 36 s on 8 vCPUs (AMD EPYC).", "rev-vdW-DF2 single point, with a search for lower electronic states, 5 runs (126 to 142 atoms): 234 to 862 s each on 32 vCPUs (AMD EPYC, Intel Xeon).", "optB88-vdW single point, with a search for lower electronic states, 5 runs (126 to 142 atoms): 351 to 898 s each on 32 vCPUs (AMD EPYC, Intel Xeon)."]}